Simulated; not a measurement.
{"formula": "RbFePaO5", "space_group": "C2/c", "property": "orbital make-up of the electronic states", "method": {"name": "r²SCAN+U (U = 2.5 eV on Fe), with Löwdin's projections of the states", "program": "our DFT code", "known_error": "In our tests on eleven compounds of Cr to Ni, VASP's U, which acts on other orbitals than our DFT code's, gave the d states 1 to 9 points more of the valence edge, in one made the lowest empty state another band's, and moved the d states' centre up by up to 0.4 eV and the anion's p down by up to 0.6 in the five where those were compared, while another choice of orbitals often changes a share by 10 to 60% of itself."}, "notes": ["Our DFT code projects the states on free atoms' orbitals, made orthogonal by Löwdin's method, and our own script averages over energy, so counts and shares are approximate.", "A shell's centre is the mean energy of the middle 80% of its filled states, over all its element's atoms, and its marks are the means around their 10% and 90% points. Its count includes its share of the bonds, so a formally empty shell has one too.", "What a shell has below the lowest energy that is counted, as in the 2s bands of N, O and F, is left out, so its count can be short.", "Energies are from the valence-band top, and states are counted down to −12 eV, or −17 for Rb 4p. A shell may have gaps between its marks, so its centre is a mean and needn't be a level. Weight in a distant band can pull a mark far out, and the centre too.", "The U lowers the filled states of the shell that it acts on and raises the empty ones, so these figures depend on its size.", "In reality the 5f states of Pa are much changed by spin–orbit coupling and by correlation, which are left out, so their figures are only a rough guide.", "The shares of the highest filled and the lowest empty state are means over any states that are degenerate with them. Those within 0.3 eV can differ, since a flatter band nearby can outweigh that state.", "The rest of the states lies in shells that aren't named, such as most elements' outer s, or in no orbital, as between the atoms. Most metals' empty p shells aren't projected on, so their neighbours' counts and shares take in part of that weight.", "The d shell of Pa is wide enough to take in part of the neighbours' states, so its weight in the filled states can be too high.", "These states are calculated without spin–orbit coupling, which would split Rb 4p.", "The remaining notes are on the crystal's structure and ground state.", "Few compounds of Pa have been made, so a missing competing phase is likelier than usual.", "The ground state's band edges weren't searched for again with spin–orbit coupling, so its gap with that may be too wide. The ground state's two gaps alone don't show whether spin–orbit coupling has inverted the bands.", "In our tests on oxides, the gap in r²SCAN with a U missed measured ones by 0.5 eV on average, and was about as often too wide as too narrow.", "With spin–orbit coupling a gap in r²SCAN+U is usually too narrow, unless the bands are inverted, so it needn't be nearer the real one than the gap without.", "r²SCAN+U can choose the wrong magnetic order, or give one to a crystal that really has none."], "caution": "The crystal's structure or ground state is in some doubt; see the notes after the results.", "values": {"filled_shells": {"Rb 4p": {"electrons_per_atom": 6.0, "centre_eV": -8.74, "lower_mark_eV": -8.9, "upper_mark_eV": -8.4}, "Fe 3d": {"electrons_per_atom": 5.7, "centre_eV": -4.98, "lower_mark_eV": -6.3, "upper_mark_eV": -1.4}, "Pa 6d": {"electrons_per_atom": 1.6, "centre_eV": -3.08, "lower_mark_eV": -5.1, "upper_mark_eV": -1.5}, "Pa 5f": {"electrons_per_atom": 1.5, "centre_eV": -1.89, "lower_mark_eV": -3.3, "upper_mark_eV": -0.6}, "O 2p": {"electrons_per_atom": 4.8, "centre_eV": -2.09, "lower_mark_eV": -4.2, "upper_mark_eV": -0.6}}, "shares_within_0.3_eV_of_the_valence_band_top_percent": {"O 2p": 76, "Fe 3d": 12, "Pa 5f": 6, "Pa 6d": 1, "the rest": 6}, "shares_within_0.3_eV_of_the_conduction_band_bottom_percent": {"O 2p": 55, "Fe 3d": 29, "Pa 5f": 5, "Pa 6d": 4, "the rest": 6}, "shares_of_the_highest_filled_state_percent": {"O 2p": 74, "Fe 3d": 10, "Pa 5f": 8, "the rest": 7}, "shares_of_the_lowest_empty_state_percent": {"O 2p": 53, "Fe 3d": 33, "Pa 6d": 9, "the rest": 6}}, "structure": {"cell": {"a": 7.957, "b": 10.155, "c": 7.962, "beta": 121.21}, "sites": [["Rb", "4e", 0, 0.3362, 0.25], ["Fe", "4e", 0, 0.6924, 0.25], ["Pa", "4a", 0, 0, 0], ["O", "4e", 0, 0.0713, 0.25], ["O", "8f", 0.0894, 0.1958, 0.6364], ["O", "8f", 0.1998, 0.4231, 0.8674]], "relaxed_in": "r²SCAN+U (U = 2.5 eV on Fe)", "starting_structure": "a calculated one from the Alexandria database"}, "ground_state": {"method": "r²SCAN+U", "program": "our DFT code", "energy_above_hull_meV_per_atom": 162, "magnetic_order": "antiferromagnetic"}, "notes_on_the_results": {"notes": ["The highest energy at which Rb 4p holds most of the states is −8.62 eV, and the next band begins 2.20 eV above that.", "The remaining notes are on the crystal's structure and ground state.", "The electrons with a U may settle in several states, and this is the lowest that a search found in this cell."]}, "run_times": {"this_property": ["Our DFT code, r²SCAN+U single point with density of states (32 atoms, 75 k-points, 384-point k-mesh for the density of states, spin-polarised): 7.5 min on 16 vCPUs (Intel Xeon)."]}}